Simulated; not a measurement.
{"formula": "Rb2CrSnCl6", "space_group": "C2/m", "property": "magnetic ground state among collinear orders", "method": {"name": "r²SCAN+U+rVV10 (U = 1 eV on Cr)", "program": "dft", "known_error": "On oxides and halides with a U in our tests, it told rightly whether a magnet has a net moment or is an antiferromagnet in 158 of 184, missed measured ordered moments by 0.3 μB on average, and gave an order to 10 of 11 that really have none. Its competing phases and elements may have used any of our builds. Put on one zero, their energies agreed within 0.13 meV per atom in nine of ten, but about one magnetic run in fifty ended in another state."}, "notes": ["The moments are spins alone, and a site's is that within a sphere whose radius is about 0.4 of its atom's shortest bond.", "The values with spin–orbit coupling rest on a further run, with no atom moved and the spins started along c. All the others leave it out.", "In our tests on five chlorides and bromides, the gap in r²SCAN with a U was up to 1.5 eV too narrow.", "With a U, an order of the d orbitals can distort a crystal far more than it really does."], "caution": "Some of these results are doubtful; see the notes after them.", "values": {"magnetic_order": "antiferromagnetic", "kind_of_order_is_decided_in_this_method": false, "net_moment_μB_per_formula_unit": 0.0, "site_moments_μB": {"Cr": [3.46, -3.46]}, "with_spin_orbit": {"sizes_of_spin_moments_μB": {"Cr": 3.46}}, "without_it_on_the_same_k_points": {"sizes_of_spin_moments_μB": {"Cr": 3.46}}, "list_of_orders_from_another_structure_or_filling": [{"order": "parallel spins", "energy_meV_per_magnetic_atom": 0}, {"order": "spins opposed in all of the Cr–Cr pairs at 7.30 Å and half at 7.45 Å", "energy_meV_per_magnetic_atom": 1.1}, {"order": "the ground state's order (spins opposed in half of the Cr–Cr pairs at 7.30 Å and half at 7.45 Å)", "energy_meV_per_magnetic_atom": 4.5}, {"order": "spins opposed in none of the Cr–Cr pairs at 7.30 Å and all at 7.45 Å", "energy_meV_per_magnetic_atom": 8.2}]}, "structure": {"cell": {"a": 12.73, "b": 7.154, "c": 7.395, "beta": 122.48}, "sites": [["Rb", "4i", 0.2578, 0, 0.7659], ["Cr", "2a", 0, 0, 0], ["Sn", "2d", 0, 0.5, 0.5], ["Cl", "4i", 0.2453, 0, 0.3132], ["Cl", "8j", 0.0392, 0.2368, 0.8104]], "relaxed_in": "r²SCAN+U+rVV10 (U = 1 eV on Cr)", "starting_structure": "a calculated one from the Alexandria database"}, "ground_state": {"method": "r²SCAN+U+rVV10", "program": "dft", "energy_above_hull_meV_per_atom": 47}, "notes_on_the_results": {"notes": ["By their coarse meshes of k-points, the list's energies can be several meV off.", "The runs in the list of orders had another structure, spin state or filling of the orbitals than the ground state, so their energies don't measure the coupling of its spins.", "The crystal's relaxation began in space group Fm-3m with 10 atoms in the primitive cell, and didn't keep that symmetry.", "The magnetic order is undecided, since the lowest states are too close to rank with confidence. One of them has a net moment of 4.0 μB per formula unit, and the values are for another. Spins are parallel out to 7.15 Å, and opposed in all of the Cr–Cr pairs at 7.30 Å and in all at 7.40 Å. With its spins parallel, the net moment is 4.00 μB per formula unit, which counts the spin outside the spheres too.", "This is the lowest state found from four collinear starts. The list's distances and energies, per Cr, are from rougher runs with fewer k-points, on the structure to which parallel spins first relaxed. With the two compared states relaxed and with the full k-points, this state lies 0.5 meV per Cr below parallel spins. The gap depends on the order: in r²SCAN+U+rVV10 and on the same k-points, another state, with a net moment of 4.0 μB per formula unit, has a gap that is 0.75 eV narrower. In the list, the states at 0 and +1.1 are metals.", "Parallel spins gain 88 meV per Cr by a distortion that changes the crystal's symmetry, to which an opposed order led, and the comparison allows for that.", "The electrons with a U may settle in several states, and this is the lowest that a search found in this cell. The orbitals with a U have less symmetry than the starting structure, and the atoms were free to follow."]}}